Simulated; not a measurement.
{"formula": "V2O5", "space_group": "Pmmn", "property": "electric field gradients and quadrupole couplings", "method": {"name": "r²SCAN+rVV10", "program": "dft", "known_error": "In our tests on 74 crystals, 83 quadrupole couplings of various elements lay typically 10% from the measured ones, and within 25% four times in five, though small ones can be far off."}, "notes": ["The gradients are for atoms at rest. Vzz is the tensor's principal value of largest size. A coupling is the size of eQVzz/h, for the isotope's tabulated quadrupole moment Q (Stone, IAEA, INDC(NDS)-0833, 2021). A site's number counts its element's sites in the structure's order.", "The remaining notes are on the crystal's structure and ground state.", "A real form can lie above another if it is made at high pressure or temperature. DFT can also misrank two forms, as r²SCAN puts rutile above anatase, and hcp Co above bcc.", "In our tests on thirteen oxides of pentavalent V, the gap in r²SCAN was from 13% narrower than the measured one to 30% wider, and more often wider."], "caution": "The crystal's structure or ground state is in some doubt; see the notes after the results.", "structure": {"origin_choice": 2, "cell": {"a": 3.535, "b": 11.563, "c": 4.222}, "sites": [["V", "4e", 0.25, 0.1018, 0.1119], ["O", "2a", 0.25, 0.25, 1.0065], ["O", "4e", 0.25, 0.1032, 0.4853], ["O", "4e", 0.25, 0.5687, 0.9962]], "relaxed_in": "r²SCAN+rVV10", "starting_structure": "a measured one from the Crystallography Open Database"}, "values": {"sites": {"V": {"Vzz_1e21_V_per_m2": 0.94, "asymmetry": 0.1, "Vzz_axis": "at 54° to its shortest bond (to O)", "isotope": "51V", "quadrupole_coupling_size_MHz": 1.18, "highest_NQR_line_MHz": 0.254}, "O1": {"Vzz_1e21_V_per_m2": -6.26, "asymmetry": 0.05, "isotope": "17O", "quadrupole_coupling_size_MHz": 3.87, "highest_NQR_line_MHz": 1.16}, "O2": {"Vzz_1e21_V_per_m2": -0.85, "asymmetry": 0.74, "isotope": "17O", "quadrupole_coupling_size_MHz": 0.528, "highest_NQR_line_MHz": 0.146}, "O3": {"Vzz_1e21_V_per_m2": -5.33, "asymmetry": 0.72, "isotope": "17O", "quadrupole_coupling_size_MHz": 3.3, "highest_NQR_line_MHz": 0.913}}}, "measured": ["The measured quadrupole coupling of its V atoms is 0.805 MHz, for ⁵¹V, by nuclear magnetic resonance, on a single crystal (quoted by Bräuniger, Molecules, 2024).", "The measured asymmetry of the field gradient of its V atoms is 0.04, by nuclear magnetic resonance, on a single crystal (quoted by Bräuniger, Molecules, 2024)."], "ground_state": {"method": "r²SCAN+rVV10", "program": "dft", "energy_above_hull_meV_per_atom": 13, "magnetic_order": "none"}, "notes_on_the_results": {"notes": ["By Löwdin's projections, V's d orbitals hold 3.20 electrons, and dxy + dx²−y² − (dxz + dyz)/2 − dz² is 0.00, with z along the axis of Vzz. These counts move charge from anions to cations, so they compare only between sites with like neighbours, and to about 0.03 electron. A positive imbalance makes Vzz more positive, but uneven p orbitals, which aren't counted, often outweigh it.", "The remaining notes are on the crystal's structure and ground state.", "The crystal lies 13 meV per atom above another structure of this formula, one from our own calculations in space group P4/n."]}, "run_times": {"this_property": ["r²SCAN+rVV10 single point with electric field gradients (14 atoms, 224 k-points): 20 s on 4 vCPUs (Intel Xeon).", "r²SCAN+rVV10 single point (14 atoms, 224 k-points): 28 s on 4 vCPUs (AMD EPYC).", "Together these used 3.2 vCPU-minutes."]}}